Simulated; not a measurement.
{"material": "amorphous SiO₂/largely crystalline HfO₂ with an oxide layer of 75% Lu and 25% Rb", "family": "dipole layers between amorphous silica and largely crystalline hafnia", "design": {"dopant": "Rb", "codopant": "Lu", "share": 75}, "added_cations_1e14_per_cm2": {"Lu": 5.44, "Rb": 1.81}, "method": "Learned potentials made this structure. NEP89 quenched the two films, and PET-MAD relaxed them, and then, with every mass set to 25 u, melted the middle of the stack at 5000 K, held it at 3200 K for 4.5 ps, cooled it to 1400 K in 9 ps and then to 100 K, and relaxed it. r²SCAN at 500 eV (PAW, Γ point, dipole correction) then relaxed it for up to 12 steps, towards 0.12 eV/Å. Atoms tagged 0 stayed where the potentials put them, and those tagged 2 moved as one body. The undoped stacks' and crystalline oxides' values were calculated beforehand in the DFT code, with the same PAW files. A threshold shift is the vacuum step of a blank, which is the same stack with a layer of HfO₂, less this stack's.", "check_against_measurements": "This method missed its check: for six elements, differences between mean shifts were 0.32 V off, where 0.25 was allowed and predicting no change gives 0.44. That supports a large change's direction, and not its size. The other quantities are unchecked. No measured shift was compared for Lu. No measured shift was compared for Rb.", "limits": "There is no silicon channel, gate metal or fixed charge, and the layer was put at the interface by hand. The potentials have no explicit long-range electrostatics. PET-MAD's energies favour large dipoles more than r²SCAN's do, so it probably exaggerates differences between layers. The slab's free faces can set its gap. The melt's height is fixed by an assumed volume for each oxide, which the added thickness mostly repeats.", "note": "This is one small glass. Its step scatters from glass to glass by 0.6 to 1.2 V, depending on the layer, so only the mean of many is a prediction. A state's shares are as the DFT code divides it among the atoms, and another division would give other shares.", "zero_of_the_shifts": "The blank only adds HfO₂ to HfO₂, which should shift nothing, yet its vacuum step lies 0.26 ± 0.05 V from that of the stack with no layer, for an unknown cause. So the zero of these shifts is unsure by about that much, and those from the blank were mostly more negative than the measured ones.", "threshold_shift_of_all_cells_V": {"mean": -0.663, "standard_error": 0.092, "cells": 127, "mean_from_the_stack_with_no_layer": -0.401}, "r2SCAN": {"vacuum_step_hafnia_less_silica_eV": -0.439, "slab_gap_eV": 4.221, "highest_filled_state_shares": {"Si": 0.0, "O": 0.88, "Hf": 0.03, "Lu": 0.09, "Rb": 0.0}, "lowest_empty_state_shares": {"Si": 0.13, "O": 0.67, "Hf": 0.1, "Lu": 0.09, "Rb": 0.02}, "threshold_shift_V": -0.957, "largest_force_left_eV_per_angstrom": 0.102, "dopants": {"Lu": {"effective_coordination_number": 4.87, "oxygen_bond_angstrom": 2.188, "share_of_its_oxygens_on_Si": 0.47, "share_of_its_oxygens_on_Hf": 0.73}, "Rb": {"effective_coordination_number": 6.98, "oxygen_bond_angstrom": 2.938, "share_of_its_oxygens_on_Si": 0.13, "share_of_its_oxygens_on_Hf": 0.93}}, "Si_O_Si_bridges": 41, "oxygens_on_one_Si": 14, "O_O_bonds": 0}, "structure_from_the_learned_potentials": {"cell_angstrom": [10.5, 10.5, 29.0], "elements": "Si O O Si O O O O O O O O O O Si O O O O Si O Si O Si O O O Si O O Si O Si Si O O O O O Si O O Si Si Si Si Si O O O O O O Si Si O O O Si Si Si Si O O O O O O Si Si O O O O Hf O O Hf Hf O O Hf O O O O O Hf Hf O O Hf Hf O O Hf O O O O O Hf O O O Hf Hf Hf O O Hf O O O Hf O O O O O O O O Hf O Hf Hf Hf Hf O O O O O O O O Hf Hf Hf Hf O O O O O O O O O Lu O Lu Lu O Lu Rb O Rb Lu O Lu", "tags": "100111110011010010000000101011011001100100010100000110010011110011111001221221222221111112221121211121212221121212221122112211212111221212221111111111111111111111", "positions_angstrom": [[5.798, 5.333, 9.793], [6.033, 1.217, 6.258], [3.886, 8.082, 8.574], [10.282, 4.786, 13.828], [9.618, 0.681, 12.581], [1.878, 5.831, 11.33], [10.333, 0.86, 9.499], [7.045, 6.342, 10.058], [4.447, 2.524, 7.985], [1.002, 2.716, 5.222], [0.991, 4.847, 15.033], [6.345, 3.799, 10.101], [8.086, 0.843, 7.944], [1.37, 7.69, 9.643], [3.244, 1.565, 8.515], [6.092, 9.52, 7.79], [0.24, 3.696, 12.725], [9.304, 9.105, 7.993], [6.905, 5.936, 5.987], [1.547, 9.244, 5.825], [5.449, 5.414, 8.237], [9.769, 4.477, 8.454], [0.288, 3.91, 7.354], [2.596, 6.413, 5.948], [2.862, 0.043, 15.009], [10.462, 9.365, 5.546], [8.331, 10.078, 10.341], [6.982, 0.121, 6.961], [4.457, 1.057, 11.897], [3.554, 5.74, 13.316], [2.14, 1.703, 5.836], [4.679, 7.713, 15.259], [3.313, 5.228, 11.82], [4.805, 9.402, 8.762], [7.857, 9.764, 5.892], [8.955, 3.382, 9.334], [8.377, 4.714, 11.505], [8.753, 5.523, 7.764], [1.642, 5.239, 5.35], [3.168, 1.974, 11.605], [5.622, 3.816, 6.086], [9.032, 7.354, 5.929], [8.516, 5.862, 6.2], [2.993, 1.419, 15.93], [4.952, 2.414, 6.434], [8.247, 0.488, 11.678], [9.152, 8.893, 6.358], [4.192, 6.049, 5.929], [2.104, 0.169, 5.284], [2.278, 7.878, 5.243], [9.487, 4.816, 5.339], [2.767, 2.002, 10.012], [9.678, 6.922, 10.862], [5.515, 5.344, 6.601], [2.284, 7.912, 8.326], [5.277, 9.611, 10.312], [2.138, 6.531, 7.503], [2.01, 1.713, 7.472], [9.122, 10.481, 8.927], [0.665, 6.422, 10.396], [8.185, 6.347, 11.271], [7.858, 3.524, 10.552], [3.814, 0.082, 8.352], [1.738, 9.137, 7.429], [0.312, 5.109, 9.514], [8.124, 2.105, 11.278], [4.854, 9.051, 12.899], [1.822, 1.382, 12.301], [5.334, 10.152, 11.845], [0.465, 4.179, 5.764], [3.65, 2.209, 5.487], [6.852, 0.067, 12.384], [7.29, 10.062, 23.712], [2.042, 3.051, 23.729], [8.321, 5.099, 16.339], [2.042, 10.056, 23.717], [4.486, 6.548, 23.778], [1.872, 8.317, 19.601], [5.915, 3.052, 22.238], [9.73, 3.055, 23.775], [7.29, 3.059, 23.706], [0.67, 10.057, 22.246], [9.731, 6.558, 23.769], [0.996, 4.824, 18.129], [10.411, 10.416, 15.757], [0.731, 8.379, 17.947], [8.668, 0.036, 18.51], [1.271, 6.157, 16.587], [2.247, 4.991, 19.703], [2.042, 6.558, 23.728], [4.486, 3.046, 23.773], [0.672, 3.058, 22.255], [9.939, 3.429, 18.543], [8.662, 5.228, 18.483], [10.055, 4.806, 21.96], [7.256, 1.174, 19.509], [2.078, 8.304, 21.766], [0.821, 10.176, 19.939], [6.157, 10.09, 20.152], [3.26, 5.393, 16.382], [7.326, 8.306, 21.761], [5.13, 6.401, 16.702], [10.053, 8.308, 21.954], [0.888, 6.53, 20.211], [2.081, 4.809, 21.773], [8.584, 8.307, 23.343], [3.334, 1.299, 23.351], [10.431, 10.279, 17.805], [6.1, 6.415, 20.153], [7.328, 4.814, 21.757], [2.122, 1.458, 19.504], [4.485, 10.049, 23.776], [3.231, 6.726, 19.09], [9.731, 10.057, 23.769], [8.581, 1.306, 23.34], [7.325, 1.307, 21.754], [0.581, 1.643, 18.158], [1.602, 7.697, 15.437], [10.054, 1.31, 21.956], [4.798, 1.3, 21.954], [3.27, 3.22, 19.33], [3.061, 1.224, 17.545], [4.804, 4.803, 21.963], [3.334, 8.298, 23.351], [5.955, 3.016, 20.042], [10.164, 7.973, 14.552], [8.582, 4.806, 23.343], [0.851, 0.552, 14.103], [5.916, 10.052, 22.243], [0.904, 3.104, 20.161], [8.463, 2.912, 19.721], [6.29, 1.432, 17.856], [2.078, 1.311, 21.766], [4.802, 8.3, 21.96], [6.036, 4.682, 17.732], [7.292, 6.558, 23.722], [6.728, 6.07, 15.509], [0.672, 6.557, 22.251], [5.921, 6.553, 22.248], [3.337, 4.8, 23.356], [7.044, 4.689, 19.602], [1.0, 9.197, 13.471], [9.769, 6.55, 16.187], [3.339, 9.632, 19.45], [4.189, 2.535, 15.679], [3.313, 3.541, 12.092], [8.979, 3.249, 16.849], [8.878, 4.446, 14.53], [4.478, 5.55, 10.723], [10.245, 6.373, 13.406], [3.119, 8.539, 14.191], [1.726, 2.182, 15.184], [4.838, 2.839, 17.88], [5.074, 8.361, 19.535], [7.487, 7.068, 12.472], [6.569, 7.821, 14.118], [8.625, 7.846, 19.421], [5.85, 7.817, 17.742], [7.649, 1.099, 15.483], [0.103, 2.181, 11.167], [8.364, 8.712, 14.67], [2.958, 4.112, 14.667]]}, "structure_after_r2SCAN": {"cell_angstrom": [10.5, 10.5, 29.0], "elements": "Si O O Si O O O O O O O O O O Si O O O O Si O Si O Si O O O Si O O Si O Si Si O O O O O Si O O Si Si Si Si Si O O O O O O Si Si O O O Si Si Si Si O O O O O O Si Si O O O O Hf O O Hf Hf O O Hf O O O O O Hf Hf O O Hf Hf O O Hf O O O O O Hf O O O Hf Hf Hf O O Hf O O O Hf O O O O O O O O Hf O Hf Hf Hf Hf O O O O O O O O Hf Hf Hf Hf O O O O O O O O O Lu O Lu Lu O Lu Rb O Rb Lu O Lu", "tags": "100111110011010010000000101011011001100100010100000110010011110011111001221221222221111112221121211121212221121212221122112211212111221212221111111111111111111111", "positions_angstrom": [[5.797, 5.279, 9.79], [6.033, 1.217, 6.258], [3.886, 8.082, 8.574], [10.233, 4.625, 13.669], [9.597, 0.561, 12.53], [1.88, 5.808, 11.276], [10.364, 0.802, 9.415], [7.012, 6.317, 10.05], [4.447, 2.524, 7.985], [1.002, 2.716, 5.222], [0.89, 4.612, 14.894], [6.366, 3.752, 10.069], [8.086, 0.843, 7.944], [1.377, 7.701, 9.646], [3.244, 1.565, 8.515], [6.092, 9.52, 7.79], [0.281, 3.622, 12.525], [9.304, 9.105, 7.993], [6.905, 5.936, 5.987], [1.547, 9.244, 5.825], [5.449, 5.414, 8.237], [9.769, 4.477, 8.454], [0.288, 3.91, 7.354], [2.596, 6.413, 5.948], [2.772, -0.292, 14.776], [10.462, 9.365, 5.546], [8.306, 10.064, 10.295], [6.982, 0.121, 6.961], [4.451, 0.983, 11.894], [3.457, 5.665, 13.288], [2.14, 1.703, 5.836], [4.566, 7.438, 15.17], [3.274, 5.147, 11.788], [4.805, 9.402, 8.762], [7.857, 9.764, 5.892], [8.968, 3.358, 9.308], [8.375, 4.704, 11.462], [8.753, 5.523, 7.764], [1.642, 5.239, 5.35], [3.152, 1.874, 11.596], [5.622, 3.816, 6.086], [9.032, 7.354, 5.929], [8.516, 5.862, 6.2], [2.889, 1.062, 15.711], [4.952, 2.414, 6.434], [8.22, 0.444, 11.642], [9.152, 8.893, 6.358], [4.192, 6.049, 5.929], [2.104, 0.169, 5.284], [2.278, 7.878, 5.243], [9.487, 4.816, 5.339], [2.765, 1.986, 10.004], [9.653, 6.933, 10.781], [5.515, 5.344, 6.601], [2.284, 7.912, 8.326], [5.28, 9.577, 10.304], [2.138, 6.531, 7.503], [2.01, 1.713, 7.472], [9.113, 10.465, 8.905], [0.654, 6.426, 10.376], [8.184, 6.335, 11.232], [7.88, 3.49, 10.534], [3.814, 0.082, 8.352], [1.738, 9.137, 7.429], [0.317, 5.126, 9.481], [8.14, 2.063, 11.252], [4.846, 8.93, 12.859], [1.813, 1.218, 12.23], [5.321, 10.071, 11.849], [0.465, 4.179, 5.764], [3.65, 2.209, 5.487], [6.834, 0.023, 12.36], [7.135, 9.609, 23.458], [1.887, 2.598, 23.475], [8.231, 4.756, 16.101], [1.887, 9.602, 23.463], [4.33, 6.094, 23.524], [1.715, 7.871, 19.375], [5.759, 2.598, 21.984], [9.574, 2.601, 23.521], [7.134, 2.605, 23.451], [0.514, 9.603, 21.992], [9.576, 6.105, 23.515], [0.85, 4.362, 17.86], [10.373, 9.948, 15.559], [0.579, 7.893, 17.709], [8.511, -0.372, 18.249], [1.18, 5.92, 16.521], [2.064, 4.522, 19.447], [1.887, 6.105, 23.474], [4.33, 2.592, 23.519], [0.516, 2.604, 22.0], [9.786, 2.994, 18.254], [8.538, 4.8, 18.255], [9.9, 4.352, 21.706], [7.086, 0.743, 19.254], [1.923, 7.85, 21.512], [0.654, 9.721, 19.67], [6.01, 9.64, 19.894], [3.153, 5.041, 16.211], [7.171, 7.852, 21.507], [5.023, 6.012, 16.505], [9.898, 7.854, 21.7], [0.737, 6.074, 19.957], [1.926, 4.355, 21.519], [8.429, 7.853, 23.089], [3.179, 0.845, 23.097], [10.283, 9.834, 17.612], [5.915, 5.95, 19.907], [7.173, 4.36, 21.502], [1.977, 1.04, 19.25], [4.33, 9.595, 23.522], [3.005, 6.284, 18.726], [9.576, 9.603, 23.514], [8.426, 0.853, 23.086], [7.17, 0.853, 21.5], [0.436, 1.194, 17.905], [1.52, 7.388, 15.276], [9.898, 0.856, 21.702], [4.643, 0.846, 21.7], [3.124, 2.775, 19.122], [2.953, 0.835, 17.322], [4.648, 4.349, 21.709], [3.179, 7.844, 23.097], [5.805, 2.577, 19.783], [10.075, 7.759, 14.499], [8.426, 4.352, 23.089], [0.79, 0.216, 13.937], [5.761, 9.598, 21.989], [0.742, 2.675, 19.898], [8.305, 2.465, 19.427], [6.123, 1.007, 17.607], [1.923, 0.857, 21.512], [4.647, 7.846, 21.706], [5.908, 4.27, 17.49], [7.136, 6.104, 23.468], [6.616, 5.722, 15.289], [0.517, 6.103, 21.997], [5.765, 6.099, 21.994], [3.182, 4.346, 23.102], [6.906, 4.248, 19.352], [0.905, 8.883, 13.264], [9.672, 6.219, 16.036], [3.177, 9.178, 19.199], [4.07, 2.188, 15.453], [3.273, 3.448, 12.097], [8.846, 2.869, 16.547], [8.816, 4.188, 14.289], [4.466, 5.442, 10.717], [10.161, 6.204, 13.27], [3.03, 8.109, 13.967], [1.597, 1.851, 15.042], [4.697, 2.447, 17.658], [4.925, 7.924, 19.303], [7.511, 7.094, 12.421], [6.486, 7.602, 14.104], [8.425, 7.423, 19.124], [5.82, 7.374, 17.566], [7.531, 0.726, 15.318], [0.133, 2.069, 11.1], [8.249, 8.43, 14.777], [2.797, 3.809, 14.516]]}, "run_times": ["melt and quench of 2 cells with the learned potential PET-MAD, 64 runs (162 atoms): 2,003 to 5,338 s each on 4 vCPUs (AMD EPYC, Intel Xeon).", "r²SCAN relaxation, 128 runs (162 atoms): 145 to 901 s each on 16 vCPUs (AMD EPYC, Intel Xeon).", "HSE06 single point, 4 runs (162 atoms): 586 to 920 s each on 16 vCPUs (AMD EPYC, Intel Xeon)."]}